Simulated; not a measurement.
{"film": "amorphous Ga–Zn oxide (Ga:Zn = 2:1)", "defect": "one added H", "method": "Plane-wave PAW DFT in VASP 6.6.1, with the potentials In_d, Ga_d_GW, Zn, O and H, at 450 eV, in a periodic amorphous cell of about 72 metal atoms, made self-consistent at the one k-point (¼, ¼, ¼). Each run begins with a rough one in PBEsol, which in a charged cell gives a BRMIX warning, as it starts from neutral atoms. Every run is a single point at a structure that r²SCAN relaxed in our DFT code, in a cell that a learned potential had quenched. A defect's structure is a minimum from a search about one site. It needn't be the lowest there, nor its charge the stable one. The cell has one defect for about 100 O, and a uniform background cancels any charge. Its O are matched to the perfect film's by the least movement, which also names any vacant site, and a distance from the defect is from the nearest of that site and its H. r²SCAN and LAK are meta-GGAs, and HSE06 is a screened hybrid. A quadrupole coupling, as NMR sees it, is C_Q = eQV_zz/h, where V_zz is the largest principal value in size of the electric field gradient at the nucleus, with the atoms at rest and no spin. η is that tensor's asymmetry, from 0 to 1, and near 1 the sign of C_Q means little. Q is 2.85783 for ²H, −25.58 for ¹⁷O, 772 for ¹¹⁵In, 107 for ⁷¹Ga and 122 for ⁶⁷Zn, in mb (Pyykkö, Mol. Phys. 116, 1328, 2018), the last good to 8%. The cores are frozen, so their polarisation is left out. The atoms described are any H, any hydroxyl's O, the nearest metal to any H on metal and, where electrons are trapped, the nearby metal or pair of metals whose spheres gain most s electrons in r²SCAN. Beside an H, those must also match the metals that hold the electrons in our DFT code. If that leaves no O or no metal, the most changed one is added, which is that within 4 Å whose 1s level the defect moves most, up or down. In, Ga and Zn count as bonded to O within 2.65, 2.35 and 2.5 Å, and to H within 2.45, 2.2 and 2.25, and H to O within 1.3.", "film's_making": "The film is modelled by 8 cubic, periodic and stoichiometric cells of 168 atoms, with no surface and no hydrogen of their own. A learned potential cooled each from a melt, at 10 K/ps from 1,900 to 700 K, at no pressure. r²SCAN relaxed the cells to zero pressure, though a cube keeps a shear stress of about 1 GPa, and aged them: it put a vacancy (neutral, and +2) or a proton at each O, or a hydride beside each metal atom, relaxed, undid that and relaxed again, and kept any form that was over 0.04 eV lower with no O–O or metal–metal bond. A wider search can still find lower ones. A sputtered or ALD film isn't made so, and its structure may differ.", "known_errors": "Against PySCF's r²SCAN with all electrons in 11 small molecules, the gradients at In, Ga and Zn were on average 10 to 12% too small with the usual potentials, and 2 to 4% with semicore ones, which free the next s and p shells. With either they were about 4% too small at O, and 3% too large at H. In four cells of amorphous InGaZnO₄, semicore potentials raised In's by 10%, Ga's by 9% and Zn's by 4%. No value here is corrected for that. In five defects' cells with the usual potentials, a cutoff of 600 eV or four k-points moved an element's in r²SCAN by under 1% on average. No larger cell was tried, and no second code has repeated a film.", "lab_check": "Against seven measured couplings of Zn, Ga and O in crystalline oxides and hydroxides, r²SCAN's median miss was 20%, which misses our bar of 15%, LAK's 20% and HSE06's 18%. r²SCAN's were 20 to 26% too small at three Ga, 43% at the one Zn, and up to 17% too large at three O. With semicore potentials, which we tried afterwards, its median miss was 18%. We found none at In or H, or in a film.", "series": "Quadrupole couplings: added H atoms in amorphous Ga–Zn oxide (Ga:Zn = 2:1)", "cell": {"name": "cell 6, site 112", "atoms_with_no_defect": "Ga48 Zn24 O96", "side_Å": 12.84, "film's_density_g/cm³": 5.08}, "charge": "+1", "hydrogen_is": "a hydroxyl", "atoms_within_4_Å_of_the_defect_or_described_below,_by_their_numbers_in_this_cell,_xyz_in_Å": "H 168: 0.00 0.00 0.00; O 166: 0.96 -0.17 -0.04; O 154: -1.81 -0.68 0.19; O 147: 0.21 2.28 -0.48; Zn 59: 1.37 -1.92 0.63; Zn 57: -1.22 -1.95 -1.08; Ga 34: 2.01 1.55 -0.27; Zn 65: -1.80 -0.19 2.03; O 75: -0.77 1.51 2.49; Ga 15: -0.60 2.76 1.12; O 116: -1.38 -0.76 -2.63; O 151: 0.18 -3.17 -0.46; Zn 58: 0.36 -0.56 -3.34; Ga 13: -0.32 2.65 -2.23; O 156: 3.42 0.33 -0.57; O 140: 2.31 2.30 1.45; Ga 10: -3.67 -0.60 0.17; Ga 0: -2.71 0.53 -2.51; Ga 14: 3.27 -1.17 -1.59; O 133: -2.15 2.27 -2.21; O 159: -1.04 -0.92 3.59; O 76: 1.32 -2.80 2.30; O 86: -2.44 2.84 0.91; O 149: 2.16 -1.08 -3.08; O 153: 2.82 -2.68 -0.54; O 167: 0.31 1.56 -3.62", "about_this_form": ["The film doesn't go back once this defect is undone, so its changes include a lasting rearrangement."], "nuclei": [{"nucleus": "²H of atom 168", "is": "a hydroxyl's H", "neighbours_(and_how_many_O_each_metal_has)": "nearest O at 0.974 and 1.95 Å; its O has Zn at 1.91 Å (4 O), Ga at 2.03 Å (5 O)", "C_Q_MHz": {"r²SCAN": 0.262, "LAK": 0.262, "HSE06": 0.264}, "η": {"r²SCAN": 0.06, "LAK": 0.06, "HSE06": 0.06}}, {"nucleus": "¹⁷O of atom 166", "is": "a hydroxyl's O", "neighbours_(and_how_many_O_each_metal_has)": "Zn at 1.91 Å (4 O), Ga at 2.03 Å (5 O); H at 0.974 Å", "from_the_defect_Å": 0.97, "in_the_perfect_film": "Ga at 1.83 Å (4 O), Zn at 1.86 Å (4 O), Zn at 1.95 Å (4 O)", "moved_from_there_Å": 1.17, "in_the_perfect_film_in_r²SCAN": {"C_Q_MHz": 4.06, "η": 0.75}, "C_Q_MHz": {"r²SCAN": 5.95, "LAK": 5.73, "HSE06": 6.13}, "η": {"r²SCAN": 0.8, "LAK": 0.92, "HSE06": 0.78}}, {"nucleus": "⁷¹Ga of atom 15", "is": "the most changed metal within 4 Å", "neighbours": "O at 1.82, 1.85, 1.86 and 1.86 Å; nearest metal Ga at 2.94 Å", "from_the_defect_Å": 3.04, "in_the_perfect_film": "O at 1.81, 1.83, 1.87 and 1.94 Å; nearest metal Ga at 2.75 Å", "moved_from_there_Å": 0.14, "in_the_perfect_film_in_r²SCAN": {"C_Q_MHz": 21.6, "η": 0.68}, "C_Q_MHz": {"r²SCAN": -12.3, "LAK": -12.2, "HSE06": -12.7}, "η": {"r²SCAN": 0.97, "LAK": 0.98, "HSE06": 0.95}}], "other_atoms_within_4_Å": {"columns": "the atom (and its neighbours), its distance from the defect in Å, C_Q in MHz in the perfect film in r²SCAN, the same here in r²SCAN, LAK and HSE06, and η here in r²SCAN", "rows": ["O 154 (GaZn2) 1.95 3.79 3.85 3.49 4.04 0.12", "O 147 (Ga3) 2.34 6.67 6.29 5.88 6.49 0.44", "Zn 59 (4 O) 2.44 23.2 23.3 23.5 23.6 0.89", "Zn 57 (4 O) 2.54 17.3 16.1 16.3 16.4 0.59", "Ga 34 (5 O, was 4 O) 2.55 12.0 -15.9 -16.0 -16.4 0.62", "Zn 65 (4 O) 2.72 28.7 -26.0 -26.2 -27.2 0.29", "O 75 (Ga2Zn, was Ga3Zn) 3.01 2.89 -4.03 -3.77 -4.23 0.72", "O 116 (GaZn2, was Ga2Zn2) 3.07 -2.82 -3.57 -3.42 -3.70 0.63", "O 151 (GaZn3) 3.20 -2.57 2.68 2.59 -2.72 0.98", "Zn 58 (4 O) 3.41 -23.1 -27.1 -27.4 -28.4 0.44", "Ga 13 (4 O, was 5 O) 3.47 -6.6 -8.3 -8.4 -8.4 0.67", "O 156 (Ga2Zn) 3.49 5.37 5.57 5.19 5.74 0.60", "O 140 (Ga2Zn) 3.57 4.98 -5.22 -4.91 -5.45 0.92", "Ga 10 (4 O) 3.72 14.5 -20.4 -20.5 -21.1 0.56", "Ga 0 (4 O) 3.74 20.7 15.5 15.5 16.1 0.00", "Ga 14 (4 O) 3.82 -16.0 -12.9 -12.9 -13.4 0.36", "O 133 (Ga2Zn) 3.83 5.31 4.92 4.54 5.11 0.63", "O 159 (Ga2Zn) 3.85 -3.56 -2.90 -2.71 -3.07 0.91", "O 76 (Ga2Zn, was Ga2Zn2) 3.85 2.45 3.84 3.64 3.96 0.26", "O 86 (Ga2Zn) 3.85 5.44 5.42 5.00 5.64 0.36", "O 149 (Ga2Zn) 3.92 5.44 5.51 5.21 5.67 0.12", "O 153 (Ga2Zn2) 3.93 -2.40 -2.69 -2.61 -2.77 0.27", "O 167 (GaZn3) 3.95 -3.21 -3.20 -2.98 -3.37 0.57"]}, "run_times": ["r²SCAN ground state, with core levels and field gradients, in VASP, 2 runs (168 to 169 atoms): 411 to 451 s each on 16 vCPUs (Intel Xeon).", "LAK ground state, with core levels and field gradients, in VASP (169 atoms): 983 s on 16 vCPUs (AMD EPYC).", "HSE06 ground state, with core levels and field gradients, in VASP (169 atoms): 2,660 s on 16 vCPUs (AMD EPYC)."]}